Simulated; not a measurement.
{"material": "amorphous Ge₂₈Sb₁₄Te₃₄Se₂₄", "nominal_atomic_percent": {"Ge": 28.0, "Sb": 14.0, "Se": 24.0, "Te": 34.0}, "how_its_cells_were_made": "A learned potential (a NEP) cooled 6 melts of about 100 atoms (starting temperature 1200 K) at 0.7 K/ps, under 0.3 GPa, and another, PET-MAD, annealed them. VASP, in r²SCAN+rVV10 without spin, then relaxed each glass's atoms and volume at 0 K. The melts were cooled under a load, which was chosen to bring six trial glasses near their measured densities. So fast a quench leaves more disorder than a real glass has, and the composition may really crystallise or unmix.", "cell": "Number 1 of 6. One cell's values scatter about the glass's.", "atoms_in_the_cell": {"Ge": 28, "Sb": 14, "Se": 24, "Te": 34}, "structure": {"method": "A learned potential's quench, last relaxed in r²SCAN+rVV10 by our DFT code.", "cubic_cell_side_angstrom": 14.698, "positions_angstrom": {"Ge": [[1.76, 0.72, 4.57], [2.41, 11.78, 9.6], [10.18, 6.54, 0.24], [13.55, 11.26, 9.96], [9.27, 4.32, 4.82], [14.45, 9.56, 2.13], [10.86, 13.48, 11.27], [6.89, 3.26, 2.18], [1.13, 4.6, 6.19], [1.66, 7.44, 9.0], [11.31, 8.09, 11.99], [3.97, 0.43, 7.93], [14.63, 6.51, 11.34], [3.24, 0.29, 0.94], [11.61, 3.91, 2.21], [2.3, 11.82, 3.27], [13.05, 12.44, 3.57], [14.1, 13.65, 10.47], [12.83, 2.6, 5.92], [9.67, 6.5, 3.64], [5.17, 0.38, 11.78], [8.04, 9.13, 5.48], [2.06, 8.05, 4.99], [9.5, 12.99, 4.5], [11.79, 11.3, 0.29], [2.51, 2.92, 10.08], [8.54, 1.34, 11.62], [13.91, 11.56, 13.82]], "Sb": [[3.28, 4.57, 13.22], [8.03, 3.65, 8.51], [5.97, 12.02, 12.85], [3.62, 8.71, 11.31], [6.05, 14.16, 3.26], [6.42, 8.29, 12.27], [4.84, 5.95, 1.76], [12.32, 4.26, 13.23], [3.35, 8.49, 1.2], [12.21, 13.25, 7.26], [5.06, 12.29, 6.13], [12.15, 8.83, 7.83], [8.91, 13.59, 14.38], [5.15, 6.28, 6.93]], "Se": [[11.26, 10.84, 9.36], [12.38, 0.34, 9.61], [6.71, 1.93, 12.96], [0.13, 6.51, 7.15], [10.42, 0.68, 13.03], [7.7, 11.17, 4.3], [9.64, 3.1, 10.44], [6.69, 7.24, 4.92], [7.77, 9.9, 7.71], [0.1, 10.66, 4.26], [2.54, 13.05, 5.53], [11.96, 6.12, 3.01], [7.07, 10.56, 11.03], [14.47, 3.71, 4.44], [2.81, 4.38, 1.09], [4.92, 1.92, 9.74], [10.23, 8.26, 5.12], [12.1, 9.44, 1.73], [13.07, 6.8, 13.42], [10.92, 2.55, 4.09], [7.1, 3.47, 4.71], [11.43, 11.5, 5.18], [1.51, 14.11, 9.52], [0.99, 10.9, 0.56]], "Te": [[14.01, 14.01, 13.05], [8.96, 8.11, 9.06], [2.16, 7.28, 13.24], [4.54, 12.75, 1.12], [14.65, 3.79, 11.69], [4.37, 1.72, 2.9], [9.78, 14.46, 6.87], [9.88, 11.02, 13.29], [4.88, 12.68, 8.97], [0.85, 7.23, 2.28], [6.24, 0.17, 6.3], [3.46, 5.4, 9.67], [10.19, 4.8, 7.21], [0.04, 10.11, 7.97], [12.19, 6.72, 9.78], [9.25, 6.4, 12.47], [2.96, 1.25, 13.24], [8.26, 13.81, 10.38], [3.73, 8.64, 7.41], [6.12, 9.77, 14.7], [5.92, 5.52, 13.87], [14.37, 9.84, 11.94], [13.64, 3.22, 0.78], [13.7, 0.03, 5.12], [4.06, 9.6, 3.82], [8.17, 7.52, 1.76], [3.18, 11.37, 12.3], [9.48, 3.9, 0.71], [3.18, 5.48, 4.75], [11.14, 13.48, 1.55], [0.92, 14.64, 2.08], [6.95, 6.23, 9.54], [8.24, 0.87, 2.17], [1.3, 2.5, 7.68]]}}, "density": {"method": "The volume that VASP's r²SCAN+rVV10 gave after the learned potential's quench.", "known_error": "It was about 4% under the measured density in 32 chalcogenide glasses and films.", "g_per_cm3": 5.22}, "thermal_conductivity": {"method": "Calculated by the harmonic theory of Allen and Feldman, in r²SCAN+rVV10 without spin, by our plane-wave PAW DFT code. That relaxed the cell's atoms again at its volume, to 0.003 eV/Å, and found its force constants by perturbation theory, at 300 eV and Γ. They were interpolated to 4×4×4 wavevectors, with the long-ranged forces of the Born charges. A mode's diffusivity sums its couplings to the others by the heat flux, and we gave that sum's delta function a Gaussian's standard deviation of 0.32 meV, which is four spacings of the lower half of the modes. The modes have Bose–Einstein statistics, and the structure is frozen at every temperature. Anharmonicity, the long free paths of sound waves, any electrons' heat and a film's interfaces are left out.", "known_error": "It usually reads low, and it failed its check on changes. For about 35 chalcogenide glasses and films at room temperature, it gave a median of about 0.75 of the measured value, and 0.6 to 1.15 for eight in ten. Most bulk selenides read about 0.7, as did Ge₂Sb₂Te₅, the best-measured film, while one laboratory's films and two Te-rich glasses mostly read high. It followed the changes among bulk Ge–Ga–Se glasses, but among like tellurides it did worse than assuming none. Other temperatures are unchecked, and many such glasses soften or crystallise below 600 K.", "at_300_k_w_per_m_k": 0.15, "along_x_y_and_z_at_300_k_w_per_m_k": [0.159, 0.124, 0.168], "by_temperature_w_per_m_k": {"100 K": 0.139, "150 K": 0.146, "200 K": 0.149, "250 K": 0.15, "300 K": 0.15, "400 K": 0.151, "500 K": 0.151, "600 K": 0.152}}, "dielectric_response": {"method": "Perturbation theory in r²SCAN+rVV10 by our DFT code, on one shifted k-point, with the ions' part from the harmonic modes at Γ. One soft mode can dominate that part in a cell.", "known_error": "These weren't checked against measurements, and defect levels in a quenched cell's gap can inflate them. In 99 chalcogenide cells the electronic constant was a median 6% above that of a method in VASP, and the static one 9%. In this cell, the program warned that the k-points may be too few for this response.", "electronic_dielectric_constant": 14.6, "static_dielectric_constant": 27.2, "mean_born_charges_e": {"Ge": 2.31, "Sb": 2.92, "Se": -2.0, "Te": -1.7}}, "run_times": ["r²SCAN+rVV10 relaxation, perturbation theory with a field and Allen–Feldman sums in our DFT code (100 atoms): 1,298 s on 16 vCPUs (AMD EPYC)."]}